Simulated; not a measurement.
{"formula": "Cs2LiAsBr6", "space_group": "Fm-3m", "property": "electric field gradients and quadrupole couplings", "method": {"name": "r²SCAN+rVV10", "program": "dft", "known_error": "In our tests on 74 crystals, 83 quadrupole couplings of various elements lay typically 10% from the measured ones, and within 25% four times in five, though small ones can be far off."}, "notes": ["The gradients are for atoms at rest. Vzz is the tensor's principal value of largest size. A coupling is the size of eQVzz/h, for the isotope's tabulated quadrupole moment Q (Stone, IAEA, INDC(NDS)-0833, 2021).", "The remaining notes are on the crystal's structure and ground state.", "The gap of a halide in r²SCAN+rVV10 is typically 25 to 35% too narrow, by our tests."], "structure": {"cell": {"a": 10.753}, "sites": [["Cs", "8c", 0.25, 0.25, 0.25], ["Li", "4a", 0, 0, 0], ["As", "4b", 0.5, 0.5, 0.5], ["Br", "24e", 0.2537, 0, 0]], "relaxed_in": "r²SCAN+rVV10", "starting_structure": "a calculated one from the Open Quantum Materials Database"}, "values": {"sites": {"Cs": {"Vzz_1e21_V_per_m2": 0.0}, "Li": {"Vzz_1e21_V_per_m2": 0.0}, "As": {"Vzz_1e21_V_per_m2": 0.0}, "Br": {"Vzz_1e21_V_per_m2": 32.7, "asymmetry": 0.0, "Vzz_axis": "along ⟨100⟩ (along its bonds to As and Li)", "isotope": "79Br", "quadrupole_coupling_size_MHz": 244, "highest_NQR_line_MHz": 122}}}, "ground_state": {"method": "r²SCAN+rVV10", "program": "dft", "energy_above_hull_meV_per_atom": 24, "magnetic_order": "none"}, "notes_on_the_results": {"notes": ["Among the atoms of Br, Vzz lies along 3 different directions.", "By Löwdin's projections, Br's p orbital along the axis of Vzz holds 1.61 electrons, and the two across it 1.88 each on average. These counts move charge from anions to cations, so they compare only between sites with like neighbours, and to about 0.03 electron. In our tests such counts followed large changes of a gradient, but not always those of about 10%."]}, "run_times": {"this_property": ["r²SCAN+rVV10 single point with electric field gradients (10 atoms, 5×5×5 k-mesh): 15 s on 4 vCPUs (Intel Xeon).", "r²SCAN+rVV10 single point (10 atoms, 5×5×5 k-mesh): 16 s on 4 vCPUs (Intel Xeon).", "Together these used 2.1 vCPU-minutes."]}}